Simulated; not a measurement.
{"material": "amorphous Si₅₇C₄₃ at 2.589 g/cm³", "family": "covalent amorphous films", "design": {"base": "Si", "second": "C", "second_percent": 43, "third": null, "third_percent": 0, "fourth": null, "fourth_percent": 0, "packing": 102}, "nominal_atomic_percent": {"C": 43.0, "Si": 57.0}, "method": "One cell of this glass, which learned potentials quenched from the melt and DFT then relaxed. One cell's values scatter about the glass's. Springs hindered gas molecules from forming while it was hot, and where there is Si they also hinder any O from bonding to C or H. The density is an input. So fast a quench leaves far more dangling bonds than a real film has, and the composition may really crystallise or unmix. VASP then calculated the cells in r²SCAN+rVV10 at one k-point, without spin. A cell counts as relaxed if no force is over 0.15 eV/Å. A learned potential proposes how the ions follow a strain or a field, and directions in which it slides are pinned. That can leave one cell's modulus a fifth too high. The moduli are Voigt's averages, an upper bound. Neighbours are counted within 0.4 Å of the sum of their covalent radii but not across four-membered rings, and their means are over the atoms other than hydrogen. The mean bond length averages each kind of bond's median, and leaves out bonds to hydrogen. The formation energy is from the elements' crystals and molecules, whose runs had their own cutoff and k-meshes, with no correction. The electrons' responses are plain r²SCAN's. The spectrum is of independent electrons on a finer mesh, with the empty bands raised by HSE06's shift. The index is at 633 nm, from ε∞ in a finite field, with that spectrum's dispersion. A defect's absorption can pull a cell's index below √ε∞.", "check_against_measurements": {"summary": "Against measurements on deposited films, at their measured densities, this method's mean error, and its root-mean-square error in a change, were: Young's modulus 15% high and 31% (9 cases, and 4 with no value); index 31% high and 76% (10 cases, and 7 with no value); dielectric constant κ 4% low and 23% (13 cases, and 1 with no value). Over amorphous materials of all sorts, they were 1% high and 2% for 50 bond lengths, and 1% high and 13% for 53 coordination numbers. The index did no better than predicting no change. No formation energy or thermal conductivity was compared.", "properties": {"Young's modulus": {"bar": "missed, with an error in a change of 31%, against a bar of 22% and 143% for predicting no change", "least_change_taken_as_resolved": "37%"}, "dielectric constant κ": {"bar": "missed, with an error in a change of 23%, against a bar of 15% and 40% for predicting no change", "least_change_taken_as_resolved": "27%"}, "mean bond length": {"bar": "missed, with an error in a change of 2.7% among films, against a bar of 2% and 22% for predicting no change", "least_change_taken_as_resolved": "4%"}, "mean coordination number": {"bar": "missed, with an error in a change of 13% (15% among films), against a bar of 10% and 69% for predicting no change", "least_change_taken_as_resolved": "17%"}}, "failed": {"refractive index": "an error in a change of 76%, against a bar of 3.5% and 18% for predicting no change"}}, "atoms_in_the_cell": {"C": 43, "Si": 57}, "density_g_per_cm3": 2.589, "youngs_modulus_gpa": 204.403, "mean_coordination": 3.88, "mean_bond_length_angstrom": 1.998, "formation_energy_ev_per_atom": 0.239, "pressure_gpa": -9.89, "bulk_modulus_gpa": 100.069, "shear_modulus_gpa": 88.138, "hse06_gap_between_levels_at_gamma_ev": 0.525, "failures": ["It gave no response to a field. Its ε∞ was very uneven or far too large, as a level in the gap can make it, and is left out."], "structure_from_the_learned_potential": {"cubic_cell_side_angstrom": 11.074, "positions_angstrom": {"C": [[10.695, 6.002, 4.942], [2.751, 3.909, 9.198], [3.284, 9.653, 5.488], [11.058, 4.2, 2.282], [7.674, 10.901, 2.572], [6.138, 5.283, 2.412], [6.976, 7.985, 1.322], [9.166, 0.156, 5.289], [10.734, 1.022, 2.89], [6.235, 10.383, 5.191], [8.299, 8.119, 4.183], [7.42, 10.677, 10.747], [5.966, 7.52, 9.349], [0.668, 6.108, 7.891], [6.62, 3.054, 0.592], [5.859, 7.848, 6.528], [4.695, 10.21, 1.353], [8.94, 4.63, 7.554], [4.013, 1.496, 10.915], [4.025, 7.273, 0.815], [9.141, 7.579, 6.769], [2.083, 5.907, 2.932], [7.226, 2.283, 6.413], [9.47, 4.034, 10.61], [1.023, 2.431, 0.325], [1.161, 0.853, 5.566], [4.45, 7.888, 3.521], [2.271, 6.977, 5.707], [10.33, 7.269, 2.129], [7.808, 5.424, 2.086], [5.237, 4.783, 7.224], [1.217, 5.84, 11.032], [4.181, 1.484, 5.616], [2.042, 3.962, 6.129], [5.093, 2.144, 2.712], [8.09, 2.74, 3.44], [3.369, 4.145, 1.137], [7.682, 5.243, 5.254], [3.295, 7.003, 8.714], [10.233, 3.082, 5.042], [0.2, 9.153, 4.546], [1.476, 8.929, 1.442], [2.149, 2.566, 3.506]], "Si": [[5.896, 0.913, 5.891], [4.168, 0.922, 1.603], [8.645, 1.975, 5.147], [2.769, 2.954, 10.852], [7.096, 4.234, 6.723], [7.872, 1.571, 8.1], [2.052, 2.918, 7.743], [8.912, 8.976, 8.003], [1.731, 10.531, 0.496], [9.467, 0.084, 7.201], [8.395, 7.257, 2.411], [2.83, 0.247, 5.686], [3.316, 6.494, 4.271], [4.958, 8.995, 5.157], [4.26, 7.89, 10.092], [3.971, 2.572, 4.165], [9.36, 3.336, 8.898], [10.929, 0.005, 4.636], [3.934, 10.55, 10.632], [2.745, 5.926, 1.093], [6.528, 8.877, 8.094], [9.822, 6.295, 8.044], [0.144, 5.89, 3.115], [5.666, 2.22, 10.25], [10.03, 2.846, 3.174], [0.219, 7.402, 0.464], [7.547, 7.167, 5.69], [11.055, 1.714, 8.16], [4.549, 3.573, 8.537], [5.197, 3.789, 1.653], [3.532, 8.714, 1.958], [1.914, 7.561, 7.526], [6.693, 9.899, 1.246], [6.402, 0.038, 9.263], [1.103, 5.626, 6.107], [9.564, 10.827, 2.074], [1.934, 5.638, 9.268], [1.33, 1.459, 2.04], [5.489, 7.037, 2.094], [7.824, 10.119, 4.351], [9.983, 7.814, 5.118], [3.978, 1.48, 7.533], [7.899, 4.58, 0.351], [6.961, 1.755, 2.342], [5.055, 6.636, 7.831], [1.074, 2.63, 5.122], [9.469, 7.683, 9.918], [0.259, 0.978, 10.356], [11.049, 8.947, 2.636], [1.771, 8.73, 5.507], [9.51, 4.715, 5.662], [3.928, 4.522, 5.54], [11.055, 4.105, 0.422], [7.422, 4.522, 3.601], [1.967, 4.08, 2.545], [7.272, 7.034, 10.683], [9.16, 0.0, 10.923]]}}, "structure_relaxed_by_dft": {"cubic_cell_side_angstrom": 11.074, "positions_angstrom": {"C": [[10.703, 6.009, 4.935], [2.756, 3.926, 9.211], [3.253, 9.662, 5.451], [0.015, 4.193, 2.296], [7.665, 10.891, 2.566], [6.156, 5.29, 2.411], [6.982, 7.98, 1.309], [9.135, 0.155, 5.324], [10.737, 1.011, 2.904], [6.235, 10.363, 5.188], [8.298, 8.124, 4.174], [7.342, 10.704, 10.699], [5.985, 7.459, 9.34], [0.67, 6.095, 7.89], [6.669, 3.081, 0.646], [5.851, 7.821, 6.509], [4.67, 10.199, 1.346], [8.914, 4.622, 7.56], [4.116, 1.506, 10.9], [4.032, 7.266, 0.818], [9.139, 7.565, 6.76], [2.087, 5.911, 2.934], [7.197, 2.299, 6.404], [9.469, 3.986, 10.646], [1.042, 2.419, 0.312], [1.143, 0.868, 5.65], [4.44, 7.89, 3.522], [2.281, 6.985, 5.708], [10.327, 7.268, 2.123], [7.815, 5.451, 2.101], [5.223, 4.764, 7.192], [1.221, 5.836, 11.033], [4.192, 1.463, 5.698], [2.075, 3.97, 6.121], [5.108, 2.139, 2.736], [8.119, 2.744, 3.447], [3.376, 4.135, 1.153], [7.685, 5.25, 5.249], [3.299, 6.989, 8.707], [10.241, 3.091, 5.062], [0.182, 9.177, 4.525], [1.472, 8.944, 1.412], [2.163, 2.541, 3.518]], "Si": [[5.911, 0.911, 5.813], [4.263, 0.919, 1.597], [8.647, 1.982, 5.166], [2.794, 2.95, 10.845], [7.081, 4.248, 6.712], [7.71, 1.629, 8.161], [2.029, 2.939, 7.76], [8.915, 8.948, 8.018], [1.72, 10.523, 0.413], [9.385, 0.081, 7.258], [8.391, 7.271, 2.414], [2.822, 0.246, 5.736], [3.323, 6.492, 4.273], [4.935, 8.982, 5.144], [4.288, 7.814, 10.089], [3.983, 2.55, 4.217], [9.352, 3.325, 8.912], [10.915, 0.023, 4.664], [3.96, 10.555, 10.592], [2.75, 5.916, 1.095], [6.538, 8.794, 8.074], [9.83, 6.281, 8.031], [0.154, 5.894, 3.115], [5.726, 2.411, 10.266], [10.051, 2.85, 3.185], [0.228, 7.392, 0.473], [7.549, 7.159, 5.677], [11.053, 1.741, 8.092], [4.538, 3.579, 8.519], [5.197, 3.797, 1.69], [3.52, 8.714, 1.953], [1.93, 7.578, 7.513], [6.683, 9.883, 1.229], [6.32, 10.935, 9.147], [1.116, 5.629, 6.114], [9.549, 10.848, 2.036], [1.932, 5.641, 9.266], [1.328, 1.452, 2.042], [5.493, 7.038, 2.108], [7.829, 10.104, 4.347], [9.982, 7.812, 5.111], [3.918, 1.482, 7.615], [7.911, 4.601, 0.384], [6.997, 1.76, 2.345], [5.045, 6.603, 7.806], [1.083, 2.638, 5.139], [9.471, 7.64, 9.922], [0.234, 1.028, 10.3], [11.043, 8.954, 2.619], [1.743, 8.718, 5.478], [9.507, 4.734, 5.656], [3.948, 4.52, 5.527], [0.008, 4.108, 0.427], [7.445, 4.531, 3.599], [1.987, 4.076, 2.566], [7.28, 6.983, 10.686], [9.055, 0.206, 10.915]]}}, "run_times": ["melt and quenches on learned NEPs in LAMMPS, and an anneal on PET-MAD-S 1.6, 6 runs (100 atoms): 5,295 to 6,108 s each on 4 vCPUs (AMD EPYC).", "r²SCAN+rVV10 relaxation in VASP, 6 runs (100 atoms): 341 to 854 s each on 16 vCPUs (AMD EPYC, Intel Xeon).", "r²SCAN response to a field in VASP, 4 runs (100 atoms): 1,014 to 1,729 s each on 16 vCPUs (AMD EPYC, Intel Xeon).", "r²SCAN+rVV10 force constants in VASP, 4 runs (100 atoms): 420 to 529 s each on 16 vCPUs (AMD EPYC, Intel Xeon).", "r²SCAN+rVV10 elastic constants in VASP, 6 runs (100 atoms): 495 to 955 s each on 16 vCPUs (AMD EPYC, Intel Xeon).", "HSE06 levels in VASP, 4 runs (100 atoms): 73 to 148 s each on 16 vCPUs (AMD EPYC, Intel Xeon).", "r²SCAN optical spectrum in VASP, 4 runs (100 atoms): 241 to 380 s each on 16 vCPUs (AMD EPYC, Intel Xeon)."]}